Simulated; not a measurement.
{"property": "energy of a planar fault", "host": "SiC", "host_structure": "wurtzite", "fault": "I1 stacking fault on (0 0 0 1)", "series": ["The I1 stacking fault on (0 0 0 1) in wurtzite crystals", "Planar faults in wurtzite SiC"], "definition": "The energy is the excess over the perfect crystal, for each unit of the fault's area. A negative energy means that the faulted crystal lies below the perfect one.", "method": "r²SCAN in our DFT code, with plane waves and PAW, in a periodic cell of 38 atoms with no vacuum, and one fault in its 48 Å. The stacking defines the structure, so none was searched for. The atoms and the cell relaxed along the normal, keeping the threefold symmetry. The plane waves faded out smoothly about a cutoff of 390 eV, with Gaussian smearing of 0.01 eV, and energies are taken to zero width. It was relaxed on 9×9×1 k-points, and its energy is on 15×15×1. Our DFT code's search for lower electronic states ran on each final structure, and included magnetic ones. HSE06, PBEsol and LDA repeated it as single points on r²SCAN's structures, at 390, 390 and 390 eV. The structures were scaled by 1.000 for PBEsol and 0.994 for LDA, which brings the pure host to that functional's own volume. HSE06 took the coarser mesh, and its energies add r²SCAN's change from that to the finer one. TASK gave band edges alone. As one of a random few per cent, r²SCAN's single points were repeated in VASP 6.6.1, at 520 eV and from our DFT code's moments, on the coarser mesh and with our DFT code's change to the finer one added. There is no spin–orbit coupling, and no vibration or temperature. Neighbours are listed out to 2.30 Å, or to 1.22 times the nearest one's distance if that is more.", "known_errors": "Against measured intrinsic, I2 and single Shockley faults in 20 semiconductors, the median error was 10% (6 mJ/m²) in r²SCAN, 11% in HSE06, 18% in PBEsol and 29% in LDA. r²SCAN missed by a factor of 1.7 to 4.6 in ZnO, where it was low, and in GaN, InN, BeO, ZnS and ZnSe, where it was high. Other stackings' energies weren't checked. Cells half as long again moved 14 faults' energies by 1.2 mJ/m² (0.5%) on average, and at most by 9 (2.5%).", "fault_energy_mJ_per_m2": {"r2SCAN": -29.1, "HSE06": -22.8, "PBEsol": -24.6, "LDA": -26.2, "r2SCAN in VASP": -29.4}, "agreement": "The methods agree on the sign. They span 6.6, or 25% of their mean size.", "band_edges": {"about": "These are one-electron levels of the repeated cell, with no exciton. Each shift is from the perfect crystal's edge, aligned by the atoms' potentials midway between faults, and a narrowing over the gap means that the bands overlap. r²SCAN looked for the edges at the crystal's valleys and along lines of the plane's zone, and the other functionals took its best k-points, which are in the cell's first two reciprocal vectors. A share is a level's within 5 Å of a fault's middle, where 21% of the atoms lie. A level that the fault binds weakly or repels depends on the faults' spacing, and on the field that their steps of potential leave between them. A shift away from the gap comes from the repetition, and a lone fault has none. Against 12 measured falls of an exciton's energy at stacking faults, HSE06's narrowing had a median error of 23% (0.03 eV). It was within 15% for six of seven faults in 4H-SiC and 78% too large for the (4,1) fault, and 31 to 52% too small in GaN, ZnO and GaAs. Other boundaries' levels weren't checked. Cells half as long again moved five narrowings by 0.02 eV (14%) on average, and more than doubled 3C-SiC's, which is polar.", "HSE06": {"perfect_gap_eV": 3.16, "narrowing_eV": -0.04, "last_filled_level": {"shift_eV": 0.011, "share_near_a_fault": 0.15, "k_in_the_plane": [0.0, 0.0]}, "first_empty_level": {"shift_eV": 0.05, "share_near_a_fault": 0.04, "k_in_the_plane": [0.333, -0.333]}}, "r2SCAN": {"perfect_gap_eV": 2.659, "narrowing_eV": -0.037, "last_filled_level": {"shift_eV": 0.012, "share_near_a_fault": 0.16, "k_in_the_plane": [0.0, 0.0]}, "first_empty_level": {"shift_eV": 0.049, "share_near_a_fault": 0.04, "k_in_the_plane": [0.333, -0.333]}}, "TASK": {"perfect_gap_eV": 3.053, "narrowing_eV": -0.036, "last_filled_level": {"shift_eV": 0.015, "share_near_a_fault": 0.17, "k_in_the_plane": [0.0, 0.0]}, "first_empty_level": {"shift_eV": 0.051, "share_near_a_fault": 0.04, "k_in_the_plane": [0.333, -0.333]}}, "agreement_on_the_narrowing": "The methods agree on the sign. They span 0.004, or 11% of their mean size."}, "rise_in_an_electron's_potential_energy_across_the_fault_towards_the_cation_face_eV": {"r2SCAN": -0.127, "HSE06": -0.127, "PBEsol": -0.125, "LDA": -0.126}, "at_the_fault_r2SCAN": {"energy_for_each_cell_of_the_plane_meV": -14.9, "area_of_that_cell_ang2": 8.19, "on_the_coarser_mesh_mJ_per_m2": -29.1, "expansion_along_the_normal_ang": -0.009, "before_relaxing_mJ_per_m2": -28.0, "layers_by_cubic_or_hexagonal_stacking": "hhhhhhhhhchhhhhhhhh", "nearest_inequivalent_atoms": [{"element": "C", "height_ang": -4.1, "stacking": "hexagonal", "neighbours_ang": "3 Si at 1.883, 1 Si at 1.897", "bader_charge_e": -2.9}, {"element": "Si", "height_ang": -3.47, "stacking": "hexagonal", "neighbours_ang": "3 C at 1.883, 1 C at 1.897", "bader_charge_e": 2.9}, {"element": "C", "height_ang": -1.57, "stacking": "hexagonal", "neighbours_ang": "3 Si at 1.881, 1 Si at 1.897", "bader_charge_e": -2.89}, {"element": "Si", "height_ang": -0.95, "stacking": "cubic", "neighbours_ang": "3 C at 1.881, 1 C at 1.892", "bader_charge_e": 2.9}, {"element": "C", "height_ang": 0.94, "stacking": "cubic", "neighbours_ang": "3 Si at 1.884, 1 Si at 1.892", "bader_charge_e": -2.9}, {"element": "Si", "height_ang": 1.57, "stacking": "hexagonal", "neighbours_ang": "3 C at 1.884, 1 C at 1.897", "bader_charge_e": 2.89}, {"element": "C", "height_ang": 3.47, "stacking": "hexagonal", "neighbours_ang": "3 Si at 1.883, 1 Si at 1.897", "bader_charge_e": -2.9}, {"element": "Si", "height_ang": 4.09, "stacking": "hexagonal", "neighbours_ang": "3 C at 1.883, 1 C at 1.897", "bader_charge_e": 2.9}]}, "perfect_crystal_r2SCAN": {"space_group": "P6_3mc (186)", "unstrained_cell_to_which_the_indices_refer": {"a_ang": 3.075, "b_ang": 3.075, "c_ang": 5.048, "alpha": 90.0, "beta": 90.0, "gamma": 120.0}, "bulk_modulus_at_fixed_shape_and_sites_GPa": 227, "unstrained_gap_eV": 2.66, "atoms": [{"element": "C", "neighbours_ang": "3 Si at 1.883, 1 Si at 1.897", "bader_charge_e": -2.9}, {"element": "Si", "neighbours_ang": "3 C at 1.883, 1 C at 1.897", "bader_charge_e": 2.9}]}, "structure_r2SCAN": {"space_group": "R3m (160)", "cell_ang": [[3.075, 0.0, 0.0], [1.538, 2.663, 0.0], [-1.538, 0.888, 47.949]], "atoms_ang": ["Si 0.000 0.000 0.005", "C 1.538 2.663 1.902", "Si 1.538 0.888 2.529", "C 1.538 0.888 4.426", "Si 1.538 2.663 5.053", "C 1.538 2.663 6.950", "Si 1.538 0.888 7.577", "C 1.538 0.888 9.474", "Si 1.538 2.663 10.101", "C 1.538 2.663 11.998", "Si 1.538 0.888 12.626", "C 1.538 0.888 14.522", "Si 1.538 2.663 15.150", "C 1.538 2.663 17.046", "Si 1.538 0.888 17.674", "C 1.538 0.888 19.570", "Si 1.538 2.663 20.198", "C 1.538 2.663 22.095", "Si 1.538 0.888 22.717", "C 1.538 0.888 24.609", "Si 0.000 1.776 25.237", "C 0.000 1.776 27.134", "Si 1.538 0.888 27.761", "C 1.538 0.888 29.658", "Si 0.000 1.776 30.285", "C 0.000 1.776 32.182", "Si 1.538 0.888 32.809", "C 1.538 0.888 34.706", "Si 0.000 1.776 35.333", "C 0.000 1.776 37.230", "Si 1.538 0.888 37.857", "C 1.538 0.888 39.754", "Si 0.000 1.776 40.382", "C 0.000 1.776 42.278", "Si 1.538 0.888 42.906", "C 1.538 0.888 44.803", "Si 0.000 1.776 45.430", "C 0.000 1.776 47.327"]}, "run_times": ["r²SCAN relaxation of the perfect crystal, in our DFT code (4 atoms): 8 s on 8 vCPUs (AMD EPYC).", "r²SCAN relaxation of a fault, with single points of it and of the perfect crystal, in our DFT code (38 atoms): 154 s on 16 vCPUs (Intel Xeon 6975P-C).", "HSE06 single points on r²SCAN's structures, in our DFT code (38 atoms): 335 s on 16 vCPUs (AMD EPYC 9755).", "PBEsol search for the perfect crystal's volume, in our DFT code (4 atoms): 11 s on 8 vCPUs (Intel Xeon).", "PBEsol single points on r²SCAN's structures, in our DFT code (38 atoms): 95 s on 16 vCPUs (Intel Xeon Platinum 8488C).", "LDA search for the perfect crystal's volume, in our DFT code (4 atoms): 10 s on 8 vCPUs (Intel Xeon).", "LDA single points on r²SCAN's structures, in our DFT code (38 atoms): 61 s on 16 vCPUs (AMD EPYC 9755).", "TASK single points on r²SCAN's structures, in our DFT code (38 atoms): 115 s on 16 vCPUs (AMD EPYC 9755)."]}